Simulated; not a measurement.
{"formula": "Li2ZrI6", "space_group": "R-3", "property": "spin–orbit splittings at the band edges", "method": {"name": "r²SCAN with spin–orbit coupling", "program": "dft", "known_error": "In our tests on 11 semiconductors with no atom heavier than tellurium, r²SCAN's split-off energies were typically 5% under the measured ones (in Carrier and Wei, arXiv:cond-mat/0403409), while its gaps are usually too narrow, and its spin splittings have had only one test against measurement (Sakano et al., arXiv:1205.3005)."}, "notes": ["The bands, and so the gap, were made self-consistent with spin–orbit coupling, with no atom moved.", "The crystal has an inversion, which with time reversal keeps every level twofold, so no band's spins are split.", "Coordinates of k are in the reciprocal axes of the conventional cell.", "The remaining notes are on the crystal's structure and ground state.", "The gap of a halide in r²SCAN+rVV10 is typically 25 to 35% too narrow, by our tests.", "With spin–orbit coupling a gap in r²SCAN+rVV10 is usually too narrow, so it needn't be nearer the real one than the gap without."], "values": {"r²SCAN_gap_without_the_coupling_eV": 2.01, "r²SCAN_gap_with_the_coupling_eV": 1.67, "valence_top_at": "Γ", "conduction_bottom_at": "zone-boundary point k = (0.5, 0, 0.5)", "valence_spin_splitting_meV": 0, "valence_spin_splitting_coefficient_α_eV_Å": 0, "conduction_spin_splitting_meV": 0, "conduction_spin_splitting_coefficient_α_eV_Å": 0}, "structure": {"cell": {"a": 7.209, "c": 20.374}, "sites": [["Li", "6c", 0, 0, 0.3328], ["Zr", "3a", 0, 0, 0], ["I", "18f", 0.0016, 0.3243, 0.0822]], "relaxed_in": "r²SCAN+rVV10", "starting_structure": "a calculated one, made by putting other elements into a structure from the Materials Project or the Crystallography Open Database and relaxing it with the learned potential PET-OMat"}, "ground_state": {"method": "r²SCAN+rVV10", "program": "dft", "energy_above_hull_meV_per_atom": 0, "magnetic_order": "none"}, "notes_on_the_results": {"notes": ["Without the coupling, the valence edge at Γ has three levels within 66 meV. With it, the second pair of levels there lies 48 meV lower than the first, and the third 596 meV lower. The closest fit to one threefold level has a split-off energy of 569 meV. That doesn't count as a value, since without the coupling another level lies 413 meV lower, and the coupling here may be strong enough to mingle the two.", "Without the coupling, the conduction edge isn't a threefold level that lies clear of the other bands, so it gets no split-off energy."]}, "run_times": {"this_property": ["r²SCAN single point, 2 runs (9 atoms): 14 s (50 k-points) and 15 s (5×5×5 k-mesh) on 4 vCPUs (Intel Xeon).", "r²SCAN single point with band energies, 2 runs (9 atoms, 50 k-points): 19 s (bands at 37 k-points) and 19 s (bands at 26 k-points) on 4 vCPUs (Intel Xeon).", "r²SCAN+SOC single point with band energies (9 atoms, 50 k-points, with a search for the band edges over many further k-points): 11 s on 16 vCPUs (Intel Xeon).", "Together these used 7.4 vCPU-minutes."]}}